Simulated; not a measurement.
{"formula": "AgInS2", "space_group": "I-42d", "property": "Raman spectrum", "method": {"name": "harmonic modes at Γ, from force constants, Born charges and Raman tensors by perturbation theory in r²SCAN, with Placzek's formula for a powder's areas at 532 nm and 300 K, off resonance", "program": "The DFT code, with our own scripts for the modes, their symmetries and their areas", "known_error": "In our tests on 40 insulators, half of 110 measured Raman lines were met within 1.4%, and nine in ten within 7%; the line of largest area was the one that is measured strongest in 8 of 10 crystals (whose spectra we took from memory), and no efficiency was set against a measured one."}, "notes": ["Strongest means of largest area. Widths aren't calculated, and a narrow line may stand taller.", "Stability away from Γ wasn't calculated.", "The remaining notes are on the crystal's structure and ground state.", "r²SCAN puts Cu's and Ag's filled d levels too high, so such a compound's gap is typically 0.6 to 1.1 eV too narrow, and can close."], "caution": "Some of these results are doubtful; see the notes after them.", "structure": {"cell": {"a": 5.898, "c": 11.327}, "sites": [["Ag", "4a", 0, 0, 0], ["In", "4b", 0, 0, 0.5], ["S", "8d", 0.2619, 0.25, 0.125]], "relaxed_in": "r²SCAN", "starting_structure": "a measured one from the Crystallography Open Database"}, "values": {"lines_allowed_by_symmetry": 13, "strongest_line_cm-1": 272, "strongest_line_percent_of_area": 67, "strongest_line_efficiency_1e-9_per_cm_per_sr": 9400, "total_efficiency_1e-9_per_cm_per_sr": 14000, "lines": [{"frequency_cm-1": 32, "symmetry": "E", "area_percent_of_strongest": null, "kinetic_energy_and_motion": "Ag 80%"}, {"frequency_cm-1": 51, "symmetry": "B2", "area_percent_of_strongest": 7, "kinetic_energy_and_motion": "Ag 53%, In 39%"}, {"frequency_cm-1": 73, "symmetry": "E", "area_percent_of_strongest": 3, "kinetic_energy_and_motion": "In 58%, Ag 33%"}, {"frequency_cm-1": 119, "symmetry": "E", "area_percent_of_strongest": 6, "kinetic_energy_and_motion": "In 53%, Ag 37%"}, {"frequency_cm-1": 192, "symmetry": "B2", "area_percent_of_strongest": 12, "kinetic_energy_and_motion": "S 83%; stretches Ag–S"}, {"frequency_cm-1": 209, "symmetry": "E", "area_percent_of_strongest": 18, "kinetic_energy_and_motion": "S 84%; stretches Ag–S"}, {"frequency_cm-1": 272, "symmetry": "A1", "area_percent_of_strongest": 100, "kinetic_energy_and_motion": "S 100%; stretches Ag–S and In–S"}, {"frequency_cm-1": 273, "symmetry": "E", "area_percent_of_strongest": "<1", "kinetic_energy_and_motion": "S 75%, In 24%; stretches In–S"}, {"frequency_cm-1": 315, "symmetry": "B2", "area_percent_of_strongest": "<1", "kinetic_energy_and_motion": "S 87%; stretches In–S"}], "other_lines_cm-1": [55, 140, 297, 318], "optical_modes_by_where_symmetry_allows_them": {"Raman": "A1 + 3B1", "Raman and infrared": "3B2 + 6E", "neither Raman nor infrared": "2A2"}, "mean_electronic_permittivity": 6.63}, "ground_state": {"method": "r²SCAN", "program": "dft", "energy_above_hull_meV_per_atom": 0, "magnetic_order": "none"}, "notes_on_the_results": {"notes": ["Of the 13 lines, 9 are described in full. What is described has about 98% of the area, and takes in every line above 50 cm⁻¹ that has 3% of the strongest one's area or more.", "Its lines under 50 cm⁻¹ aren't counted among the strongest, in the shares or in the efficiencies. They lie close to the laser's own line, and their areas go nearly as the inverse square of an unsure frequency. As calculated, and in percent of the strongest line above 50 cm⁻¹, the area is 1 at 32 cm⁻¹.", "With a least direct gap of only 0.82 eV in r²SCAN, the Raman strengths are rough, and in our test a gap of 1.2 eV gave ZnO the wrong strongest line. They grow fast as a gap narrows, so any error in the gap shows in them, and a laser of 2.33 eV that is near the real gap, or above it, gives other strengths, by resonance.", "Polar modes are given at their transverse frequencies, with only the Raman area that is scattered near those. Their longitudinal and oblique waves scatter at other frequencies, up to 344 cm⁻¹, and are left out of the lines, the total and the shares."]}, "run_times": {"this_property": ["r²SCAN DFPT Γ-point phonons, permittivity and Born charges with their ground state (8 atoms, 147 k-points, 256-point k-mesh for the field's response in a reduced basis): 2.9 min on 16 vCPUs (AMD EPYC).", "r²SCAN DFPT permittivity and Born charges with their ground state (8 atoms, 432 k-points, 1,344-point k-mesh for the field's response in a reduced basis): 16 min on 16 vCPUs (Intel Xeon).", "r²SCAN DFPT Raman tensors and χ⁽²⁾ with their ground state (8 atoms, 4×4×4 k-mesh, 640-point k-mesh for the field's response in a reduced basis): 46 min on 16 vCPUs (Intel Xeon).", "Together these used 17 vCPU-hours."]}}